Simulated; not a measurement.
{"material": "amorphous Si₇₀Ba₂₀Y₁₀ oxynitride with 16% N", "nominal_atomic_percent": {"Ba": 7.63, "N": 9.89, "O": 51.94, "Si": 26.71, "Y": 3.82}, "how_its_cells_were_made": "The learned potential PET-MAD-S 1.6 cooled 6 melts of about 101 atoms (starting temperature 3900 to 4200 K) at 87 to 93 K/ps, with its pressure corrected to DFT's, to 45% of their starting temperature, and then to 300 K in a few ps. VASP, in r²SCAN+rVV10 without spin, then relaxed each glass's atoms and volume at 0 K. Springs kept the hot anions from pairing. So fast a quench leaves more disorder than a real glass has, and the composition may really crystallise or unmix.", "cell": "Number 2 of 6. One cell's values scatter about the glass's.", "atoms_in_the_cell": {"Ba": 7, "N": 10, "O": 52, "Si": 27, "Y": 4}, "structure": {"method": "A learned potential's quench, last relaxed in r²SCAN+rVV10 by our DFT code.", "cubic_cell_side_angstrom": 11.281, "positions_angstrom": {"Ba": [[11.14, 4.96, 0.48], [3.82, 1.71, 7.41], [6.92, 6.19, 1.32], [5.7, 2.87, 2.25], [2.07, 0.9, 2.58], [6.95, 9.58, 10.12], [1.41, 9.22, 6.09]], "N": [[9.7, 10.86, 2.79], [9.67, 5.86, 9.53], [1.79, 6.59, 1.28], [0.12, 0.37, 9.68], [9.29, 4.77, 6.52], [10.5, 9.28, 4.8], [0.18, 6.99, 3.56], [6.2, 0.4, 6.85], [1.91, 3.46, 6.08], [3.42, 5.75, 10.58]], "O": [[9.06, 8.12, 2.78], [10.49, 7.18, 7.23], [1.18, 5.96, 5.83], [0.61, 7.55, 9.45], [9.33, 9.39, 9.06], [8.19, 9.76, 6.76], [4.33, 9.64, 9.96], [5.0, 8.92, 2.9], [5.73, 9.07, 7.4], [4.13, 4.86, 5.06], [10.74, 10.68, 7.31], [4.03, 7.81, 0.78], [9.06, 9.45, 0.48], [9.49, 0.74, 5.24], [10.34, 2.93, 10.37], [1.82, 0.29, 7.42], [7.53, 4.58, 8.96], [1.91, 9.67, 10.81], [5.12, 6.55, 6.85], [0.56, 0.33, 4.49], [10.79, 4.37, 4.17], [3.75, 10.45, 1.16], [10.25, 0.82, 0.68], [4.11, 8.5, 5.41], [3.61, 2.43, 0.96], [4.96, 4.05, 8.91], [11.03, 2.04, 7.55], [9.02, 6.95, 5.05], [3.2, 8.14, 7.8], [0.41, 5.03, 8.16], [6.43, 9.55, 4.92], [8.52, 0.52, 8.34], [3.46, 2.46, 4.07], [6.58, 4.64, 5.73], [4.49, 5.45, 1.89], [6.61, 2.13, 9.01], [1.96, 4.71, 3.65], [11.27, 8.79, 1.56], [2.89, 5.21, 7.97], [1.19, 2.08, 0.26], [3.19, 0.75, 10.29], [7.15, 7.0, 10.18], [2.34, 8.82, 2.73], [7.95, 2.62, 6.88], [8.33, 3.44, 4.33], [7.81, 1.48, 1.81], [2.69, 3.22, 9.7], [6.4, 3.84, 11.22], [9.07, 4.77, 2.08], [10.16, 2.34, 2.81], [7.94, 6.83, 7.61], [5.86, 6.87, 4.38]], "Si": [[1.1, 7.74, 2.26], [9.99, 7.88, 4.13], [2.74, 2.18, 10.97], [9.5, 3.8, 3.25], [9.69, 9.38, 1.94], [5.39, 8.45, 4.38], [9.16, 6.45, 6.58], [7.27, 1.36, 7.69], [1.62, 4.85, 7.0], [3.41, 6.15, 0.95], [6.64, 10.12, 6.45], [11.07, 1.56, 10.78], [6.36, 3.64, 9.66], [10.94, 6.5, 8.64], [2.9, 3.81, 4.7], [4.53, 8.06, 6.97], [9.23, 10.39, 7.82], [0.38, 0.6, 8.05], [0.71, 5.54, 4.3], [3.74, 8.97, 1.88], [8.04, 6.19, 9.13], [10.29, 10.88, 4.41], [8.02, 3.92, 5.87], [3.51, 4.63, 9.38], [9.31, 1.07, 2.01], [5.41, 5.72, 5.5], [3.3, 10.5, 10.8]], "Y": [[9.67, 3.62, 8.46], [11.08, 2.2, 5.38], [10.94, 9.55, 10.49], [2.81, 7.81, 9.88]]}}, "density": {"method": "The volume that VASP's r²SCAN+rVV10 gave after the learned potential's quench.", "known_error": "It was 4% from the measured density (root mean square) in 45 oxide glasses and dense films.", "g_per_cm3": 3.52}, "thermal_conductivity": {"method": "Calculated by the harmonic theory of Allen and Feldman, in r²SCAN+rVV10 without spin, by our plane-wave PAW DFT code. That relaxed the cell's atoms again at its volume, to 0.003 eV/Å, and found its force constants by perturbation theory, at 500 eV and Γ. They were interpolated to 4×4×4 wavevectors, with the long-ranged forces of the Born charges. A mode's diffusivity sums its couplings to the others by the heat flux, and we gave that sum's delta function a Gaussian's standard deviation of 1.4 meV, which is four spacings of the lower half of the modes. The modes have Bose–Einstein statistics, and the structure is frozen at every temperature. Anharmonicity, the long free paths of sound waves, any electrons' heat and a film's interfaces are left out.", "known_error": "It usually reads low, and it failed its check on films. For about 55 bulk oxide glasses at room temperature, it gave a median 0.8 of the measured value, and 0.65 to 1.1 for eight in ten. About a quarter of those were measured as diffusivities, which we multiplied by our own heat capacities. For 19 oxide and nitride films the median was 0.8 too, but that range was 0.5 to 1.6, and it predicted the changes between one laboratory's films no better than assuming none. In–Zn and In–Ga–Zn oxides read 0.45 to 0.75, and no oxide of Hf or Zr could be checked. Other temperatures are nearly unchecked, and the cold values can be much lower still, as Si₃N₄'s was at 100 K.", "at_300_k_w_per_m_k": 0.659, "along_x_y_and_z_at_300_k_w_per_m_k": [0.647, 0.725, 0.604], "by_temperature_w_per_m_k": {"100 K": 0.336, "150 K": 0.46, "200 K": 0.547, "250 K": 0.611, "300 K": 0.659, "400 K": 0.724, "500 K": 0.765, "600 K": 0.792}}, "dielectric_response": {"method": "Perturbation theory in r²SCAN+rVV10 by our DFT code, on a shifted 2×2×2 mesh, with the ions' part from the harmonic modes at Γ. One soft mode can dominate that part in a cell.", "known_error": "These weren't themselves checked against measurements. In 356 oxide cells both constants were a median 2% above those of a method in VASP, whose static constant erred by about 25% against measured oxides. That one was 1.6 to 1.8 times too high for five of nine films with much La or Zr, and only 0.4 to 0.6 of the four highest measured constants, those of Nb₂O₅, SrTa₂O₆, LaLuO₃ and a bismuth borate.", "electronic_dielectric_constant": 2.85, "static_dielectric_constant": 8.54, "mean_born_charges_e": {"Ba": 2.68, "N": -2.2, "O": -1.84, "Si": 3.15, "Y": 3.49}}, "run_times": ["r²SCAN+rVV10 relaxation, perturbation theory with a field and Allen–Feldman sums in our DFT code (100 atoms): 457 s on 16 vCPUs (AMD EPYC)."]}